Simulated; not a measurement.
{"defect": "Zn in place of Si", "place": "5.7 Å into the amorphous SiO₂ from interface 2, amorphous InGaZnO₄ over amorphous SiO₂", "stack": "amorphous SiO₂ on amorphous InGaZnO₄ (model 2)", "series": ["Zn on the Si site of amorphous SiO₂ in a stack of amorphous SiO₂ on amorphous InGaZnO₄ (model 2), by its depth at interface 2, amorphous InGaZnO₄ over amorphous SiO₂"], "model": "The clean cell has 245 atoms and is 11.0 × 11.0 Å in the plane. It repeats 14 Å of amorphous InGaZnO₄ and 13 Å of amorphous SiO₂, with no vacuum. The periodic stack has 14 Å of amorphous InGaZnO₄ and 13 Å of amorphous SiO₂, with two abrupt interfaces and no hydrogen. Both glasses were melted and quenched together, with walls to keep their cations from mixing, on the learned potential NEP89, and then annealed on the learned potential PET-MAD, while a restraint kept the layers from polarising along the normal. This one was chosen from 8 that r²SCAN relaxed, by their energies, gaps, built-in fields and odd coordinations. r²SCAN aged it by keeping whichever of 280 local disturbances lowered it, and relaxed its atoms and its period at a fixed area. It is one model of many possible local structures.", "method": "Plane-wave PAW DFT in our DFT code, with waves that fade out about a cutoff of 510 eV and end at 561, the one k-point (¼, ¼, ¼) and 0.01 eV of Gaussian smearing. The meta-GGA r²SCAN and the screened hybrid HSE06 each relaxed all the atoms, at a fixed lattice. The learned potential PET-MAD, which knows no charge, relaxed 48 starts near this site and proposed 19 forms. Rough neutral single points, and then the relaxed states' orbitals, suggested which charges could be stable with the Fermi level between about -1.1 and 4.2 eV on HSE06's scale below. No charge past ±4 was tried, nor past ±2 in a cell that differs from the clean one only by an O atom or an added H. r²SCAN relaxed the likeliest forms, and some that were built by rule, with the charge +2, +1, 0, −1 or −2. In each charge that it held, it also relaxed any new form among the lowest two that another learned potential found from those forms and 32 or more distortions. That search had two rounds, whose starts and forms are counted together, repeats included. The second had more and other distortions, and handed up to twice as many forms to r²SCAN. HSE06 relaxed the lowest of them and further starts, with the charge 0, −1 or −2. Each charge's lowest state was then solved again, in every functional, with a free spin and a search for lower electronic states. A charge counts only if it stays at the defect. Its periodic images are removed by this study's own solution of Komsa and Pasquarello's model, with a Gaussian charge and a fitted dipole between layers of calculated permittivity, lined up at the far atoms. As a check, HSE06 relaxed each state again in a cell of twice the area, without that search. A layer's band edges are calculated apart, in the same functional on a k-mesh, and lined up by the potential at its inner atoms. They are the bulk material's, and lack a thin layer's confinement, though a monolayer's are those of the lone sheet. A crystal's have r²SCAN's shift from spin–orbit coupling, which nothing else has, and a glass's lie in the tails of its bands. No energy has vibrations or temperature.", "known_errors": "Against 10 measured levels of dangling bonds at Si and SiC under SiO₂, HSE06 was 0.58 eV off on average (28% of the gap). That failed our check, as it did no better between like cases than predicting no change. On Si its +1/0 levels were on average 0.31 eV too low (28%), and its 0/−1 levels 0.13 eV too high (12%). On SiC those of a C adatom over a second-layer C, which may not be the measured centre, were 2.01 eV too high (62%). Against 46 measured levels of main-group defects in bulk crystals, placed in the middle of such stacks' channels, HSE06 gave a value for 43, and was 0.13 eV off on average (7% of the gap). That missed our marks, but beat predicting no change between like cases. Against 24 measured levels of transition metals placed likewise, HSE06 was 0.18 eV off on average (13% of the gap). That passed our check. Against 9 measured levels in insulators, which are less surely assigned, HSE06 gave a value for 7, and was 0.54 eV off on average (8% of the insulator's calculated gap), mostly too low. That missed our marks, but beat predicting no change between like cases. Against 36 measured valence offsets at insulators, HSE06 was 0.73 eV off on average (36% of their size), mostly too low. That missed our marks, but beat predicting no change between like cases. HSE06's isotropic hyperfine couplings were a median of 22% from 9 measured ones. That missed our marks, but beat predicting no change between like cases. This stack's HSE06 barrier for holes from amorphous InGaZnO₄ into amorphous SiO₂, as a mean over its interfaces, is 0.48 eV (30%) under one laboratory's measurement. A 4×4 k-mesh moved r²SCAN's formation energies of seven defects by up to 0.03 eV (about 1%) in a stack on Si that is 12 Å wide, and a Si vacancy's by 0.18 eV (about 5%) in one of 11 Å. The search for forms had one round unless the method says two, and it can miss a lower one, above all in a glass. After one round, a harder search put some charge over 0.1 eV lower in r²SCAN in 18 of 70 random defects, by 0.55 eV on average (19% of those formation energies) and up to 1.3. After two, a third round did so in 8 of 50 others, by 0.47 eV on average (23% of those formation energies) and up to 1.0. A state with fewer than two unpaired electrons had our DFT code's light search for lower electronic states, and its standard one lowered none of 180 such states. In 139 defects, VASP's r²SCAN levels on the same structures differed by 0.02 eV on average (0.8% of the first layer's HSE06 gap).", "notes": ["In HSE06's charge 0 the stack's own anions have bonded to each other (O116–O235), which takes two holes. A level that makes such a bond may be the stack's own, and the search reaches it beside only some defects.", "A cell of twice the area moves HSE06's energy of charge 0 by +0.19 eV, so the values aren't converged to better than that.", "The defect may have further levels in its own layer's wider gap, since a charge whose orbital lies in the bands of amorphous InGaZnO₄ can't be kept on it here."], "conventions": "Edges, levels and orbitals count from each functional's own valence edge of amorphous InGaZnO₄, where that layer comes nearest to the defect. A formation energy has the Fermi level there, and exchanges atoms with hcp Zn and Si. A solid element has its r²SCAN structure, a dense k-mesh, and no spin unless it's Cr, Mn, Fe, Co or Ni. A hybrid's energy for a metal is a doubtful zero, as the program often warned there of an unstable state, and its search lowered Co and Ni by 0.1 to 0.3 eV an atom. Atoms keep their numbers in the clean stack. The near atoms' places count from the defect's centre, with z across the layers. Each is at its periodic image nearest that, so a bond may cross the cell's edge. An IAO charge is an atom's charge in our DFT code's intrinsic atomic orbitals. A distortion includes any shift of whole layers against each other, which so small a cell can exaggerate.", "the_site_in_the_clean_stack_in_HSE06": {"atoms": [{"atom": "Si171", "bonds_angstrom": ["O 1.614", "O 1.618", "O 1.624", "O 1.625"], "bond_angles_degrees": [105.7, 107.0, 107.7, 109.5, 110.6, 116.3], "iao_charge": 1.85}]}, "band_edges_eV": {"HSE06": {"amorphous InGaZnO₄": {"valence": 0.0, "conduction": 2.62}, "amorphous SiO₂": {"valence": -1.04, "conduction": 6.43}}, "HISS": {"amorphous InGaZnO₄": {"valence": 0.0, "conduction": 3.55}, "amorphous SiO₂": {"valence": -1.2, "conduction": 7.34}}, "TASK": {"amorphous InGaZnO₄": {"valence": 0.0, "conduction": 2.47}, "amorphous SiO₂": {"valence": -1.27, "conduction": 7.23}}, "r²SCAN": {"amorphous InGaZnO₄": {"valence": 0.0, "conduction": 1.51}, "amorphous SiO₂": {"valence": -1.03, "conduction": 5.33}}}, "lowest held charges as the Fermi level rises through the gap of amorphous InGaZnO₄": {"HSE06": ["0", "−1", "−2"], "HISS": ["0", "−2"], "TASK": ["0", "−1", "−2"], "r²SCAN": ["0", "−1", "−2"]}, "charge_transition_levels": [{"charges": "0/−1", "eV": {"HSE06": 1.99, "HISS": 2.62, "TASK": 0.42, "r²SCAN": 0.64}, "against amorphous InGaZnO₄": {"in the gap": ["HSE06", "HISS", "TASK", "r²SCAN"]}, "in_HSE06": {"both_charges_can_be_the_lowest": true, "mass_weighted_distortion_angstrom_root_u": 14.6, "note": "The two charges differ in their bonds, so the distortion and any relaxation energy include that rebonding, which may have a barrier.", "from the edges of amorphous InGaZnO₄, eV": {"over_valence": 1.99, "under_conduction": 0.64}, "from the edges of amorphous SiO₂, eV": {"over_valence": 3.03, "under_conduction": 4.45}, "at the fixed atoms of charge −1": {"vertical_level_eV": 0.25, "relaxation_energy_eV": 1.74}, "eV in a cell of twice the area": 1.72}}, {"charges": "−1/−2", "eV": {"HSE06": 2.02, "HISS": 2.39, "TASK": 1.11, "r²SCAN": 1.51}, "against amorphous InGaZnO₄": {"in the gap": ["HSE06", "HISS", "TASK", "r²SCAN"]}, "in_HSE06": {"both_charges_can_be_the_lowest": true, "mass_weighted_distortion_angstrom_root_u": 5.2, "from the edges of amorphous InGaZnO₄, eV": {"over_valence": 2.02, "under_conduction": 0.61}, "from the edges of amorphous SiO₂, eV": {"over_valence": 3.05, "under_conduction": 4.42}, "at the fixed atoms of charge −2": {"vertical_level_eV": 1.17, "relaxation_energy_eV": 0.85}, "eV in a cell of twice the area": 2.05}}], "U = E(q+1) + E(q−1) − 2E(q), in eV, by q": {"−1": {"HSE06": 0.03, "HISS": -0.22, "TASK": 0.68, "r²SCAN": 0.87}}, "charge_states": [{"charge": "0", "formation_energy_eV": {"HSE06": 8.58, "HISS": 8.99, "r²SCAN": 8.67}, "in_HSE06": {"net_spin_moment_mu_B": 0, "atoms": [{"atom": "Zn246", "bonds_angstrom": {"O220": 1.776, "O190": 1.811, "O116": 2.176}, "bond_angles_degrees": [82.2, 107.5, 168.4], "iao_charge": 1.51}], "new_bonds_angstrom": {"O116–O235": 1.44, "O116–Zn246": 2.18, "O190–Zn246": 1.81, "O220–Zn246": 1.78}, "largest_move_of_a_host_atom_angstrom": {"within 5 Å": 1.01, "beyond": 0.51}, "included_correction_for_periodic_images_eV": 0.0, "near_atoms_angstrom": {"Zn246": [0.0, 0.0, 0.0], "O220": [-0.71, 1.54, -0.54], "O190": [0.65, -1.44, 0.88], "O116": [1.59, -0.51, -1.39], "O235": [2.58, -0.06, -0.44], "Si163": [0.1, -1.84, 2.3], "O200": [-1.48, -2.55, -0.46], "O216": [-1.78, 0.92, 2.4], "Si152": [-0.79, 2.83, -1.43], "O123": [0.11, -0.55, 3.28], "Si143": [1.9, -2.04, -2.05], "O140": [0.39, -2.61, -2.35], "O117": [-1.39, -2.52, 2.18], "Si159": [-0.63, 0.85, 3.52], "Si145": [3.38, 1.29, -1.02], "Si172": [-0.53, -3.54, -1.35], "O112": [0.5, 1.99, 3.31]}}, "change of HSE06's formation energy in a cell of twice the area, eV": 0.19, "higher_forms_without_the_electronic_search": {"HSE06": [{"eV_higher": 0.97, "net_spin_moment_mu_B": 2, "new_bonds_angstrom": {"O116–Zn246": 2.13, "O190–Zn246": 1.83, "O220–Zn246": 1.89, "O235–Zn246": 1.86}}], "r²SCAN": [{"eV_higher": 0.38, "net_spin_moment_mu_B": 2, "new_bonds_angstrom": {"O116–Zn246": 2.12, "O190–Zn246": 1.85, "O220–Zn246": 1.84, "O235–Zn246": 1.86}}, {"eV_higher": 1.25, "net_spin_moment_mu_B": 0, "new_bonds_angstrom": {"O116–Zn246": 1.77, "O190–O235": 1.49, "O190–Zn246": 2.22, "O220–Zn246": 1.79}}]}}, {"charge": "−1", "formation_energy_eV": {"HSE06": 10.57, "HISS": 11.61, "r²SCAN": 9.3}, "in_HSE06": {"net_spin_moment_mu_B": 1, "atoms": [{"atom": "Zn246", "bonds_angstrom": {"O190": 1.862, "O116": 1.882, "O220": 1.93, "O235": 1.997}, "bond_angles_degrees": [76.4, 106.7, 110.0, 112.7, 113.5, 130.8], "iao_charge": 1.55}, {"atom": "O235", "bonds_angstrom": {"Si145": 1.611, "Zn246": 1.997}, "bond_angles_degrees": [122.2], "iao_charge": -0.81, "iao_charge_in_the_clean_stack": -0.92}, {"atom": "O220", "bonds_angstrom": {"Si152": 1.61, "Zn246": 1.93}, "bond_angles_degrees": [140.0], "iao_charge": -0.84, "iao_charge_in_the_clean_stack": -0.91}], "new_bonds_angstrom": {"O116–Zn246": 1.88, "O190–Zn246": 1.86, "O220–Zn246": 1.93, "O235–Zn246": 2.0}, "largest_move_of_a_host_atom_angstrom": {"within 5 Å": 0.54, "beyond": 0.21}, "hirshfeld_spins": {"O235": 0.47, "O220": 0.43}, "hyperfine_couplings_MHz": [{"atom": "O235", "isotope": "O-17", "isotropic": -53.2, "principal_values": [-214.0, 26.6, 27.8]}, {"atom": "O220", "isotope": "O-17", "isotropic": -51.9, "principal_values": [-199.9, 21.7, 22.4]}, {"atom": "Zn246", "isotope": "Zn-67", "isotropic": -26.7, "principal_values": [-30.9, -25.6, -23.8]}, {"atom": "Si145", "isotope": "Si-29", "isotropic": 20.3, "principal_values": [17.3, 21.6, 22.1]}], "localised_orbitals": [{"eV": 2.56, "spin": "down", "filling": 0.0, "share_on_the_near_atoms": 0.93, "largest_shares": {"O235": 0.44, "O220": 0.4}}], "included_correction_for_periodic_images_eV": 0.16, "near_atoms_angstrom": {"Zn246": [0.8, -0.18, -0.39], "O220": [-0.16, 1.5, -0.36], "O190": [0.85, -1.58, 0.84], "O235": [2.17, 1.15, 0.2], "O116": [1.04, -0.76, -2.16], "Si163": [0.16, -1.87, 2.2], "Si152": [-0.49, 2.75, -1.32], "O216": [-1.77, 0.93, 2.42], "O200": [-1.46, -2.8, -0.61], "O123": [0.12, -0.59, 3.21], "O117": [-1.35, -2.52, 2.03], "Si143": [1.61, -2.2, -2.35], "Si159": [-0.6, 0.8, 3.49], "Si145": [3.35, 1.66, -0.77], "O112": [0.53, 1.96, 3.33], "Si172": [-0.53, -3.87, -1.43], "O140": [0.35, -3.26, -2.64]}}, "change of HSE06's formation energy in a cell of twice the area, eV": -0.07}, {"charge": "−2", "formation_energy_eV": {"HSE06": 12.58, "HISS": 14.0, "r²SCAN": 10.81}, "in_HSE06": {"net_spin_moment_mu_B": 0, "atoms": [{"atom": "Zn246", "bonds_angstrom": {"O220": 1.911, "O190": 1.934, "O116": 1.939, "O235": 1.946}, "bond_angles_degrees": [102.0, 102.1, 106.9, 109.0, 111.2, 125.2], "iao_charge": 1.54}], "new_bonds_angstrom": {"O116–Zn246": 1.94, "O190–Zn246": 1.93, "O220–Zn246": 1.91, "O235–Zn246": 1.95}, "largest_move_of_a_host_atom_angstrom": {"within 5 Å": 0.48, "beyond": 0.22}, "localised_orbitals": [{"eV": 1.73, "spin": "both", "filling": 1.0, "share_on_the_near_atoms": 0.93, "largest_shares": {"O235": 0.24, "O190": 0.23, "O220": 0.21, "O116": 0.08}}, {"eV": 1.87, "spin": "both", "filling": 1.0, "share_on_the_near_atoms": 0.94, "largest_shares": {"O116": 0.33, "O235": 0.25, "O220": 0.18}}, {"eV": 2.02, "spin": "both", "filling": 1.0, "share_on_the_near_atoms": 0.95, "largest_shares": {"O220": 0.28, "O116": 0.27, "O235": 0.15, "Zn246": 0.13}}, {"eV": 2.11, "spin": "both", "filling": 1.0, "share_on_the_near_atoms": 0.95, "largest_shares": {"O116": 0.31, "O235": 0.21, "O220": 0.19, "Zn246": 0.12}}], "included_correction_for_periodic_images_eV": 0.67, "near_atoms_angstrom": {"Zn246": [0.85, 0.06, -0.32], "O220": [-0.56, 1.33, -0.49], "O190": [0.81, -1.51, 0.81], "O116": [1.13, -0.71, -2.07], "O235": [2.45, 0.97, 0.31], "Si163": [0.18, -1.84, 2.18], "Si152": [-0.63, 2.65, -1.29], "O216": [-1.75, 0.91, 2.45], "O200": [-1.5, -2.75, -0.57], "O123": [0.17, -0.58, 3.24], "O117": [-1.32, -2.51, 2.08], "Si143": [1.65, -2.16, -2.26], "Si159": [-0.56, 0.81, 3.5], "Si145": [3.43, 1.6, -0.71], "O112": [0.55, 1.99, 3.34], "Si172": [-0.55, -3.8, -1.4], "O140": [0.35, -3.18, -2.58]}}, "change of HSE06's formation energy in a cell of twice the area, eV": -0.03}], "to_add_to_HSE06's_formation_energies_eV": {"with Si from amorphous SiO₂ that is in equilibrium with the element O": -8.58}, "charges_tried_and_not_held": {"r²SCAN": {"+2": "a hole lay in the stack's own filled states, wholly or in part", "+1": "a hole lay in the stack's own filled states, wholly or in part"}}, "agreement_of_the_functionals": {"formation_energies_of_one_sign": "3 of 3"}, "run_times": ["r²SCAN relaxation in our DFT code, 40 runs (245 atoms): 64 to 2,124 s each on 16 vCPUs (AMD EPYC, Intel Xeon, Intel Xeon Platinum 8375C).", "search of the defect's forms with the learned potential PET-MAD, 2 runs (245 atoms): 194 to 222 s each on 16 vCPUs (AMD EPYC, Intel Xeon).", "r²SCAN single point with a search for lower states in our DFT code, 7 runs (245 atoms): 119 to 2,230 s each on 16 vCPUs (AMD EPYC, AMD EPYC 9755).", "r²SCAN rough single points on the proposed forms in our DFT code, 6 runs (245 atoms): 114 to 235 s each on 16 vCPUs (AMD EPYC, Intel Xeon).", "relaxations with a learned potential, and not DFT, 8 runs (245 atoms): 6 to 11 s each on one shared H100.", "r²SCAN relaxation in our DFT code, 7 runs (245 atoms): 16 to 31 s each on one H100.", "r²SCAN single point with a search for lower states in our DFT code, 2 runs (245 atoms): 18 to 94 s each on one H100.", "HSE06 relaxation in our DFT code (245 atoms): 499 s on 16 vCPUs (AMD EPYC).", "HSE06 single point with a search for lower states in our DFT code (245 atoms): 36 s on one H200.", "HSE06 relaxation in our DFT code, 8 runs (245 to 490 atoms): 22 to 104 s each on one H100.", "HSE06 single point with a search for lower states in our DFT code, 6 runs (245 atoms): 36 to 216 s each on one H100.", "HISS single point with a search for lower states in our DFT code, 3 runs (245 atoms): 54 to 79 s each on one H100.", "HISS single point with a search for lower states in our DFT code (245 atoms): 61 s on one H200.", "TASK single point with a search for lower states in our DFT code, 3 runs (245 atoms): 12 to 16 s each on one H100.", "TASK single point with a search for lower states in our DFT code (245 atoms): 170 s on 16 vCPUs (AMD EPYC).", "HSE06 relaxation in our DFT code (490 atoms): 28 s on one H200."]}